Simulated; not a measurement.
{"material": "amorphous SiO₂/largely crystalline HfO₂ with an oxide layer of 50% Lu and 50% Pm", "family": "dipole layers between amorphous silica and largely crystalline hafnia", "design": {"dopant": "Lu", "codopant": "Pm", "share": 50}, "added_cations_1e14_per_cm2": {"Lu": 3.63, "Pm": 3.63}, "method": "Learned potentials made this structure. NEP89 quenched the two films, and PET-MAD relaxed them, and then, with every mass set to 25 u, melted the middle of the stack at 5000 K, held it at 3200 K for 4.5 ps, cooled it to 1400 K in 9 ps and then to 100 K, and relaxed it. r²SCAN in our DFT code at 500 eV (PAW, Γ point, dipole correction) then relaxed it for up to 12 steps, towards 0.12 eV/Å. Atoms tagged 0 stayed where the potentials put them, and those tagged 2 moved as one body. The undoped stacks' and crystalline oxides' values were calculated beforehand in our DFT code, with the same PAW files. A threshold shift is the vacuum step of a blank, which is the same stack with a layer of HfO₂, less this stack's. The learned potential is poor for open 4f shells, so it melted La in place of Pm, and only the DFT relaxation tells the two apart. There Pm is trivalent, with its 4f electrons held in the core, so their levels are left out of the gap.", "check_against_measurements": "This method missed its check: for six elements, differences between mean shifts were 0.32 V off, where 0.25 was allowed and predicting no change gives 0.44. That supports a large change's direction, and not its size. The other quantities are unchecked. No measured shift was compared for Lu. No measured shift was compared for Pm.", "limits": "There is no silicon channel, gate metal or fixed charge, and the layer was put at the interface by hand. The potentials have no explicit long-range electrostatics. PET-MAD's energies favour large dipoles more than r²SCAN's do, so it probably exaggerates differences between layers. The slab's free faces can set its gap. The melt's height is fixed by an assumed volume for each oxide, which the added thickness mostly repeats.", "note": "This is one small glass. Its step scatters from glass to glass by 0.6 to 1.2 V, depending on the layer, so only the mean of many is a prediction. A state's shares are as our DFT code divides it among the atoms, and another division would give other shares.", "caution": "Some of these results are doubtful; see the notes after them.", "zero_of_the_shifts": "The blank only adds HfO₂ to HfO₂, which should shift nothing, yet its vacuum step lies 0.26 ± 0.05 V from that of the stack with no layer, for an unknown cause. So the zero of these shifts is unsure by about that much, and those from the blank were mostly more negative than the measured ones.", "threshold_shift_of_all_cells_V": {"mean": -0.48, "standard_error": 0.073, "cells": 127, "mean_from_the_stack_with_no_layer": -0.215}, "r2SCAN": {"vacuum_step_hafnia_less_silica_eV": -1.167, "slab_gap_eV": 4.157, "highest_filled_state_shares": {"O": 0.9, "Si": 0.03, "Hf": 0.0, "Lu": 0.06, "Pm": 0.0}, "lowest_empty_state_shares": {"O": 0.39, "Si": 0.0, "Hf": 0.61, "Lu": 0.0, "Pm": 0.0}, "threshold_shift_V": -0.426, "largest_force_left_eV_per_angstrom": 0.155, "dopants": {"Lu": {"effective_coordination_number": 5.52, "oxygen_bond_angstrom": 2.207, "share_of_its_oxygens_on_Si": 0.39, "share_of_its_oxygens_on_Hf": 0.61}, "Pm": {"effective_coordination_number": 4.88, "oxygen_bond_angstrom": 2.337, "share_of_its_oxygens_on_Si": 0.33, "share_of_its_oxygens_on_Hf": 0.67}}, "Si_O_Si_bridges": 43, "oxygens_on_one_Si": 10, "O_O_bonds": 0}, "structure_from_the_learned_potentials": {"cell_angstrom": [10.5, 10.5, 29.0], "elements": "O O O Si O O Si O O Si Si Si O O Si Si O Si O Si O Si Si Si O O Si O Si O O O Si Si O O Si O O Si O O Si O O O O O O O O O O Si O Si Si O O Si O O O O O O O O Si O O O O O O O Hf Hf Hf Hf Hf Hf O Hf O Hf O O O O Hf O Hf O O O Hf O O Hf O O O O O O Hf Hf O O O O Hf Hf O O O O O O O O O O Hf O O O O O Hf Hf Hf Hf O Hf O Hf O O O O O Hf O O O Lu Lu O Pm O Lu O Lu O O O O O Pm Pm Pm O", "tags": "10010000100000111011110111110010001010000100001011110011000110000111010121122221211111121222112222112211111121212121211121222121221122221212122111111111111111111111", "positions_angstrom": [[1.026, 0.309, 12.783], [1.394, 6.51, 7.353], [8.62, 4.161, 5.096], [10.167, 7.823, 11.101], [8.257, 10.079, 8.636], [5.277, 7.773, 5.568], [3.845, 8.242, 6.136], [9.301, 0.424, 6.534], [4.93, 8.322, 10.132], [4.896, 7.31, 8.846], [1.675, 0.043, 8.722], [8.517, 4.153, 8.224], [9.757, 8.275, 7.267], [2.667, 0.768, 7.685], [8.164, 9.618, 10.174], [6.903, 1.743, 10.942], [5.574, 1.937, 11.914], [6.628, 7.547, 6.422], [4.486, 5.902, 9.565], [2.407, 0.376, 11.844], [3.992, 2.229, 9.797], [5.548, 8.628, 14.331], [4.367, 3.67, 6.139], [6.038, 8.006, 11.282], [9.651, 9.36, 10.728], [4.372, 4.179, 11.604], [8.958, 3.923, 11.124], [9.169, 7.007, 12.033], [2.022, 5.938, 5.971], [6.277, 7.185, 7.989], [5.791, 10.149, 14.871], [3.202, 4.806, 6.004], [3.911, 0.792, 6.674], [8.727, 9.536, 7.185], [6.504, 2.405, 9.504], [3.847, 7.892, 7.74], [0.492, 9.312, 13.382], [3.892, 2.138, 5.716], [4.679, 3.568, 7.728], [0.535, 7.675, 8.074], [0.061, 2.708, 6.265], [8.283, 2.414, 11.322], [7.195, 4.681, 5.766], [7.486, 8.92, 6.354], [1.434, 8.998, 8.318], [0.747, 5.16, 5.254], [4.038, 8.139, 14.682], [3.81, 9.864, 5.893], [0.117, 7.213, 9.627], [7.198, 0.169, 10.926], [7.402, 8.22, 10.456], [2.85, 2.018, 12.085], [7.202, 4.192, 7.304], [10.064, 4.243, 5.916], [5.991, 6.361, 11.688], [4.48, 5.734, 11.198], [5.148, 2.332, 8.657], [7.341, 6.294, 5.705], [0.371, 0.977, 8.52], [4.187, 2.615, 11.342], [2.148, 0.094, 10.283], [2.702, 7.331, 5.381], [9.688, 4.899, 7.367], [8.979, 2.593, 8.341], [5.714, 4.137, 5.288], [0.918, 8.205, 12.174], [3.392, 6.545, 11.979], [8.382, 4.656, 9.76], [9.943, 1.676, 7.389], [5.936, 8.698, 12.706], [5.21, 1.019, 7.67], [3.505, 10.138, 12.7], [10.064, 0.934, 23.904], [3.044, 9.882, 20.224], [1.075, 1.499, 18.936], [1.315, 3.328, 21.888], [3.068, 4.745, 22.369], [1.315, 2.082, 23.476], [8.321, 7.327, 23.479], [1.554, 4.48, 15.837], [6.567, 4.746, 22.369], [10.096, 0.209, 18.328], [9.991, 7.0, 20.02], [8.143, 3.309, 19.792], [8.226, 4.331, 18.082], [1.203, 8.176, 19.814], [6.625, 4.608, 20.322], [8.326, 8.576, 21.896], [1.557, 4.344, 18.042], [1.317, 5.855, 22.089], [10.068, 9.991, 22.382], [1.319, 8.577, 21.896], [4.79, 8.572, 19.663], [8.754, 1.535, 19.126], [10.071, 8.623, 23.858], [3.066, 8.625, 23.852], [8.316, 2.08, 23.474], [3.065, 3.378, 23.844], [0.034, 3.644, 11.144], [8.32, 3.493, 16.112], [10.066, 3.376, 23.849], [4.816, 0.607, 22.085], [3.067, 7.343, 19.997], [10.093, 4.616, 16.372], [6.679, 9.789, 20.249], [3.048, 0.046, 16.522], [4.908, 3.647, 19.721], [2.929, 0.465, 18.512], [4.818, 5.859, 22.081], [3.433, 2.296, 19.192], [6.564, 3.376, 23.84], [10.051, 0.451, 16.446], [3.065, 9.993, 22.378], [8.253, 8.243, 19.676], [3.071, 6.182, 23.897], [7.196, 1.789, 16.802], [8.319, 0.603, 22.09], [1.373, 8.697, 14.605], [1.39, 9.478, 18.212], [8.21, 9.64, 18.105], [3.066, 0.937, 23.9], [10.05, 9.584, 20.166], [1.314, 0.605, 22.091], [4.814, 3.333, 21.886], [6.566, 9.994, 22.377], [3.075, 4.587, 20.252], [6.568, 6.183, 23.896], [4.936, 10.329, 18.434], [8.322, 3.328, 21.888], [8.319, 5.856, 22.085], [10.009, 5.687, 18.336], [6.816, 0.617, 18.505], [4.815, 2.083, 23.47], [4.82, 7.329, 23.475], [10.067, 6.181, 23.901], [10.068, 4.742, 22.374], [1.141, 6.947, 18.052], [1.318, 7.328, 23.48], [10.119, 4.229, 20.011], [6.569, 8.625, 23.849], [4.899, 4.784, 18.1], [4.818, 8.581, 21.893], [6.564, 0.936, 23.898], [1.548, 3.264, 19.709], [8.579, 6.997, 17.929], [9.021, 2.387, 14.631], [6.333, 2.209, 19.602], [3.112, 5.96, 18.363], [2.335, 6.888, 13.691], [4.259, 7.757, 17.756], [0.35, 2.944, 13.227], [6.688, 7.604, 14.91], [7.736, 6.207, 13.355], [1.144, 5.105, 13.973], [2.556, 8.413, 16.448], [9.457, 9.448, 13.692], [2.219, 2.775, 15.096], [8.513, 4.506, 12.556], [2.691, 6.122, 15.964], [7.342, 4.948, 15.276], [6.443, 6.413, 17.121], [3.796, 0.939, 14.634], [8.251, 0.162, 15.16], [6.417, 7.386, 19.41]]}, "structure_after_r2SCAN": {"cell_angstrom": [10.5, 10.5, 29.0], "elements": "O O O Si O O Si O O Si Si Si O O Si Si O Si O Si O Si Si Si O O Si O Si O O O Si Si O O Si O O Si O O Si O O O O O O O O O O Si O Si Si O O Si O O O O O O O O Si O O O O O O O Hf Hf Hf Hf Hf Hf O Hf O Hf O O O O Hf O Hf O O O Hf O O Hf O O O O O O Hf Hf O O O O Hf Hf O O O O O O O O O O Hf O O O O O Hf Hf Hf Hf O Hf O Hf O O O O O Hf O O O Lu Lu O Pm O Lu O Lu O O O O O Pm Pm Pm O", "tags": "10010000100000111011110111110010001010000100001011110011000110000111010121122221211111121222112222112211111121212121211121222121221122221212122111111111111111111111", "positions_angstrom": [[1.131, 0.418, 12.771], [1.394, 6.51, 7.353], [8.62, 4.161, 5.096], [10.32, 7.884, 11.094], [8.257, 10.079, 8.636], [5.277, 7.773, 5.568], [3.845, 8.242, 6.136], [9.301, 0.424, 6.534], [5.002, 8.365, 10.095], [4.896, 7.31, 8.846], [1.675, 0.043, 8.722], [8.517, 4.153, 8.224], [9.757, 8.275, 7.267], [2.667, 0.768, 7.685], [8.236, 9.63, 10.174], [6.954, 1.762, 10.938], [5.604, 1.966, 11.911], [6.628, 7.547, 6.422], [4.485, 5.89, 9.5], [2.468, 0.437, 11.795], [3.993, 2.242, 9.787], [5.927, 8.928, 14.268], [4.367, 3.67, 6.139], [6.134, 8.008, 11.206], [9.731, 9.394, 10.719], [4.398, 4.222, 11.573], [8.783, 4.069, 11.213], [9.401, 7.008, 12.033], [2.022, 5.938, 5.971], [6.277, 7.185, 7.989], [6.304, 10.49, 14.557], [3.202, 4.806, 6.004], [3.911, 0.792, 6.674], [8.727, 9.536, 7.185], [6.506, 2.389, 9.503], [3.847, 7.892, 7.74], [0.634, 9.422, 13.388], [3.892, 2.138, 5.716], [4.679, 3.568, 7.728], [0.535, 7.675, 8.074], [0.061, 2.708, 6.265], [8.301, 2.472, 11.352], [7.195, 4.681, 5.766], [7.486, 8.92, 6.354], [1.434, 8.998, 8.318], [0.747, 5.16, 5.254], [4.364, 8.637, 14.533], [3.81, 9.864, 5.893], [0.189, 7.224, 9.631], [7.282, 0.19, 10.941], [7.509, 8.206, 10.401], [2.884, 2.095, 12.035], [7.202, 4.192, 7.304], [10.064, 4.243, 5.916], [5.994, 6.402, 11.582], [4.523, 5.763, 11.127], [5.148, 2.332, 8.657], [7.341, 6.294, 5.705], [0.371, 0.977, 8.52], [4.244, 2.666, 11.305], [2.151, 0.132, 10.263], [2.702, 7.331, 5.381], [9.688, 4.899, 7.367], [8.979, 2.593, 8.341], [5.714, 4.137, 5.288], [1.062, 8.346, 12.15], [3.422, 6.622, 11.83], [8.323, 4.672, 9.732], [9.943, 1.676, 7.389], [6.264, 8.649, 12.658], [5.21, 1.019, 7.67], [3.667, 10.237, 12.52], [10.69, 1.369, 23.615], [3.651, 10.29, 19.937], [1.682, 1.915, 18.587], [1.941, 3.762, 21.599], [3.693, 5.18, 22.08], [1.94, 2.517, 23.187], [8.946, 7.762, 23.19], [2.167, 4.676, 15.652], [7.193, 5.181, 22.08], [10.69, 0.617, 17.998], [10.604, 7.408, 19.772], [8.758, 3.708, 19.527], [8.768, 4.774, 17.852], [1.796, 8.583, 19.556], [7.23, 5.015, 20.042], [8.952, 9.011, 21.608], [2.207, 4.701, 17.789], [1.942, 6.29, 21.8], [10.693, 10.426, 22.093], [1.944, 9.011, 21.607], [5.375, 8.96, 19.368], [9.376, 1.965, 18.804], [10.696, 9.058, 23.57], [3.692, 9.06, 23.563], [8.942, 2.515, 23.185], [3.69, 3.812, 23.555], [-0.124, 4.001, 11.335], [8.903, 3.88, 15.934], [10.691, 3.811, 23.56], [5.441, 1.041, 21.796], [3.662, 7.747, 19.734], [10.702, 4.876, 16.23], [7.313, 10.219, 19.973], [3.597, 0.376, 16.281], [5.528, 4.025, 19.454], [3.527, 0.865, 18.231], [5.444, 6.294, 21.792], [4.044, 2.675, 18.951], [7.19, 3.811, 23.551], [10.554, 0.841, 16.115], [3.69, 10.428, 22.089], [8.87, 8.67, 19.407], [3.697, 6.617, 23.608], [7.774, 2.167, 16.535], [8.944, 1.038, 21.801], [1.608, 8.87, 14.566], [1.962, 9.878, 17.956], [8.815, 10.045, 17.833], [3.692, 1.371, 23.611], [10.655, 10.013, 19.88], [1.94, 1.039, 21.802], [5.439, 3.768, 21.597], [7.191, 10.429, 22.089], [3.697, 4.988, 19.97], [7.194, 6.618, 23.608], [5.543, 10.717, 18.155], [8.948, 3.762, 21.599], [8.944, 6.291, 21.796], [10.597, 6.096, 18.081], [7.416, 0.999, 18.256], [5.44, 2.517, 23.181], [5.445, 7.764, 23.187], [10.692, 6.616, 23.613], [10.693, 5.177, 22.085], [1.746, 7.337, 17.79], [1.944, 7.763, 23.191], [10.737, 4.637, 19.723], [7.195, 9.06, 23.56], [5.504, 5.152, 17.826], [5.443, 9.016, 21.604], [7.189, 1.371, 23.609], [2.175, 3.634, 19.443], [9.183, 7.404, 17.689], [9.551, 2.803, 14.366], [6.959, 2.606, 19.335], [3.716, 6.322, 18.108], [2.594, 7.13, 13.6], [4.866, 8.1, 17.498], [0.878, 3.208, 13.072], [6.913, 7.867, 14.981], [7.87, 6.498, 13.337], [1.536, 5.267, 13.838], [3.016, 8.756, 16.271], [9.601, 9.494, 13.735], [2.85, 3.006, 14.855], [7.947, 4.7, 12.41], [3.2, 6.389, 15.685], [7.889, 5.35, 15.225], [7.045, 6.732, 17.043], [4.212, 1.077, 14.319], [8.71, 0.704, 14.884], [7.028, 7.804, 19.194]]}, "notes_on_the_results": {"known_limit": "Where our DFT code holds a lanthanide's 4f shell in the core, it uses pslibrary's PAW files with an added f projector. That projector was set by agreement with VASP, so a repeat in VASP isn't wholly independent. "}, "run_times": ["melt and quench of 2 cells with the learned potential PET-MAD, 64 runs (164 atoms): 2,799 to 5,466 s each on 4 vCPUs (AMD EPYC, Intel Xeon).", "r²SCAN relaxation in our DFT code, 128 runs (164 atoms): 192 to 1,588 s each on 16 vCPUs (AMD EPYC, Intel Xeon).", "HSE06 single point in our DFT code, 4 runs (164 atoms): 889 to 1,066 s each on 16 vCPUs (Intel Xeon)."]}